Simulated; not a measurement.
{"formula": "AlPoCl", "space_group": "Pnnm", "property": "orbital make-up of the electronic states", "method": {"name": "r²SCAN+rVV10, with Löwdin's projections of the states", "program": "our DFT code", "known_error": "In our tests on 61 crystals, our DFT code and VASP agreed within 0.05 eV on a centre and 1 point on a share nine times in ten, but another choice of orbitals often changes a share by 10 to 60% of itself, and typically moves a centre by 0.1 eV, or by 0.3 for an early metal's d and 0.7 for a metal's p."}, "notes": ["Our DFT code projects the states on free atoms' orbitals, made orthogonal by Löwdin's method, and our own script averages over energy, so counts and shares are approximate.", "A shell's centre is the mean energy of the middle 80% of its filled states, over all its element's atoms, and its marks are the means around their 10% and 90% points. Its count includes its share of the bonds, so a formally empty shell has one too.", "Energies are from the valence-band top, and states are counted down to −17 eV. A shell may have gaps between its marks, so its centre is a mean and needn't be a level. Weight in a distant band can pull a mark far out, and the centre too.", "The shares of the highest filled and the lowest empty state are means over any states that are degenerate with them. Those within 0.3 eV can differ, since a flatter band nearby can outweigh that state.", "These states are calculated without spin–orbit coupling, which would split Po 6p.", "The remaining notes are on the crystal's structure and ground state.", "Nearly all the compounds of Po from which the hull is built are copies of like elements' compounds, so a missing competing phase is likelier than usual.", "Without spin–orbit coupling, the gap in r²SCAN+rVV10 of a compound of Pb, Bi or Po can be far wider than the real one, as it is in PbTe and Bi₂Te₃.", "With spin–orbit coupling a gap in r²SCAN+rVV10 is usually too narrow, so it needn't be nearer the real one than the gap without."], "caution": "Some of these results are doubtful; see the notes after them.", "structure": {"cell": {"a": 5.969, "b": 14.698, "c": 4.211}, "sites": [["Al", "4g", 0.0298, 0.1828, 0], ["Po", "4g", 0.243, 0.3474, 0], ["Cl", "4g", 0.2613, 0.0719, 0]], "relaxed_in": "r²SCAN+rVV10", "starting_structure": "a guess, made by putting other elements into another crystal's structure, with its cell estimated from like compounds, by learned potentials and a fit to DFT's volumes"}, "values": {"filled_shells": {"Al 3p": {"electrons_per_atom": 1.7, "centre_eV": null, "lower_mark_eV": null, "upper_mark_eV": -0.9}, "Po 6p": {"electrons_per_atom": 4.2, "centre_eV": -1.82, "lower_mark_eV": -4.4, "upper_mark_eV": -0.6}, "Cl 3p": {"electrons_per_atom": 5.5, "centre_eV": -3.09, "lower_mark_eV": -5.2, "upper_mark_eV": -1.5}}, "shares_within_0.3_eV_of_the_valence_band_top_percent": {"Po 6p": 80, "Al 3p": 9, "Cl 3p": 8, "the rest": 2}, "shares_within_0.3_eV_of_the_conduction_band_bottom_percent": {"Al 3p": 28, "Po 6p": 25, "Cl 3p": 2, "the rest": 45}, "shares_of_the_highest_filled_state_percent": {"Po 6p": 82, "Cl 3p": 8, "Al 3p": 8, "the rest": 2}, "shares_of_the_lowest_empty_state_percent": {"Po 6p": 33, "Al 3p": 4, "Cl 3p": 1, "the rest": 61}}, "ground_state": {"method": "r²SCAN+rVV10", "program": "our DFT code", "energy_above_hull_meV_per_atom": 5, "magnetic_order": "none"}, "notes_on_the_results": {"notes": ["Part of Al 3p lies far down, among the s bands, which pull its lower mark down to −13.9 eV, and can pull its centre too, which comes out at −4.69 eV, so neither is given as a value.", "The rest of the states lies in shells that aren't named, such as most elements' outer s, or in no orbital, as between the atoms. At the conduction-band bottom it is so large that the named shells are a poor description."]}, "run_times": {"this_property": ["Our DFT code, r²SCAN+rVV10 single point with density of states (12 atoms, 90 k-points, 520-point k-mesh for the density of states): 54 s on 16 vCPUs (Intel Xeon)."]}}